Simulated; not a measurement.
{"material": "an amorphous solid of 50.4% CaO, 27.3% Al₂O₃, 9.2% BaO, 2.2% Y₂O₃, 4.8% B₂O₃, 6.2% MgO by moles", "nominal_atomic_percent": {"Al": 18.02, "B": 3.15, "Ba": 3.04, "Ca": 16.63, "Mg": 2.04, "O": 55.66, "Y": 1.46}, "how_its_cells_were_made": "The learned potential PET-MAD-S 1.6 cooled 6 melts of about 97 atoms (starting temperature 3400 to 4200 K) at 95 to 110 K/ps, with its pressure corrected to DFT's, to 45% of their starting temperature, and then to 300 K in a few ps. VASP, in r²SCAN+rVV10 without spin, then relaxed each glass's atoms and volume at 0 K. Springs kept the hot anions from pairing. So fast a quench leaves more disorder than a real glass has, and the composition may really crystallise or unmix.", "cell": "Number 3 of 6. One cell's values scatter about the glass's.", "atoms_in_the_cell": {"Al": 18, "B": 3, "Ba": 3, "Ca": 16, "Mg": 2, "O": 54, "Y": 1}, "structure": {"method": "A learned potential's quench, last relaxed in r²SCAN+rVV10 by our DFT code.", "cubic_cell_side_angstrom": 11.028, "positions_angstrom": {"Al": [[0.9, 8.48, 4.11], [6.26, 1.28, 1.36], [3.58, 5.09, 7.28], [8.71, 8.23, 2.65], [8.25, 11.03, 3.51], [7.19, 3.11, 2.95], [3.45, 7.93, 5.79], [7.71, 10.52, 6.81], [9.09, 6.7, 8.76], [5.55, 3.01, 5.63], [6.35, 4.86, 8.42], [9.88, 6.9, 0.12], [1.39, 5.65, 1.12], [3.69, 7.5, 2.65], [10.93, 10.44, 2.57], [2.4, 0.41, 9.12], [0.79, 1.39, 0.51], [1.6, 10.4, 6.31]], "B": [[11.01, 3.54, 5.64], [9.05, 1.16, 8.52], [5.26, 1.01, 4.64]], "Ba": [[6.32, 6.03, 5.26], [3.66, 3.11, 0.34], [6.0, 6.5, 0.66]], "Ca": [[9.64, 5.6, 3.37], [4.5, 10.67, 6.72], [8.27, 3.57, 0.01], [3.09, 0.52, 3.16], [5.99, 8.01, 8.11], [7.62, 9.8, 9.91], [6.14, 8.99, 3.95], [1.71, 9.04, 0.67], [10.51, 9.42, 8.36], [8.56, 2.97, 6.53], [0.77, 5.84, 6.75], [2.04, 5.39, 4.0], [6.11, 1.81, 8.8], [10.73, 2.84, 2.76], [9.48, 8.23, 5.67], [0.34, 3.69, 9.51]], "Mg": [[4.51, 9.84, 0.09], [9.32, 0.75, 0.2]], "O": [[8.84, 0.82, 7.17], [0.52, 7.11, 0.57], [0.49, 4.93, 2.43], [7.19, 1.28, 2.95], [2.46, 0.65, 5.5], [4.95, 10.77, 4.32], [2.16, 4.39, 7.99], [7.53, 6.16, 8.15], [8.72, 2.42, 8.9], [5.16, 8.29, 5.97], [6.26, 4.06, 9.94], [2.77, 9.17, 6.76], [5.97, 1.27, 5.86], [2.74, 7.92, 4.13], [3.73, 1.27, 8.26], [9.28, 8.08, 9.95], [10.34, 2.37, 0.4], [6.84, 3.67, 4.58], [8.34, 9.02, 7.49], [7.39, 0.92, 0.05], [9.46, 0.15, 9.37], [6.39, 10.64, 8.02], [8.75, 6.96, 1.45], [0.35, 9.46, 5.55], [4.7, 2.13, 4.13], [4.94, 5.85, 8.06], [5.29, 7.02, 3.14], [3.77, 8.71, 1.46], [7.8, 9.69, 2.39], [0.3, 6.85, 4.67], [1.66, 1.77, 1.95], [10.31, 8.82, 3.07], [10.91, 3.29, 6.99], [11.01, 10.78, 0.8], [9.86, 0.62, 3.21], [6.47, 3.58, 7.19], [1.74, 4.55, 10.89], [7.87, 10.27, 5.06], [9.9, 3.85, 4.9], [1.16, 0.08, 7.87], [6.12, 3.07, 1.54], [2.96, 6.29, 6.16], [8.14, 7.36, 4.09], [1.48, 9.86, 2.99], [1.23, 3.56, 5.07], [2.9, 6.08, 1.98], [1.64, 1.7, 10.06], [5.85, 8.58, 10.28], [10.3, 7.09, 7.58], [4.05, 3.77, 6.17], [4.74, 0.54, 1.06], [9.57, 5.49, 10.05], [8.61, 3.86, 2.31], [2.83, 10.09, 10.1]], "Y": [[2.27, 2.43, 6.79]]}}, "density": {"method": "The volume that VASP's r²SCAN+rVV10 gave after the learned potential's quench.", "known_error": "It was 4% from the measured density (root mean square) in 45 oxide glasses and dense films.", "g_per_cm3": 3.19}, "thermal_conductivity": {"method": "Calculated by the harmonic theory of Allen and Feldman, in r²SCAN+rVV10 without spin, by our plane-wave PAW DFT code. That relaxed the cell's atoms again at its volume, to 0.003 eV/Å, and found its force constants by perturbation theory, at 500 eV and Γ. They were interpolated to 4×4×4 wavevectors, with the long-ranged forces of the Born charges. A mode's diffusivity sums its couplings to the others by the heat flux, and we gave that sum's delta function a Gaussian's standard deviation of 1.2 meV, which is four spacings of the lower half of the modes. The modes have Bose–Einstein statistics, and the structure is frozen at every temperature. Anharmonicity, the long free paths of sound waves, any electrons' heat and a film's interfaces are left out.", "known_error": "It usually reads low, and it failed its check on films. For about 55 bulk oxide glasses at room temperature, it gave a median 0.8 of the measured value, and 0.65 to 1.1 for eight in ten. About a quarter of those were measured as diffusivities, which we multiplied by our own heat capacities. For 19 oxide and nitride films the median was 0.8 too, but that range was 0.5 to 1.6, and it predicted the changes between one laboratory's films no better than assuming none. In–Zn and In–Ga–Zn oxides read 0.45 to 0.75, and no oxide of Hf or Zr could be checked. Other temperatures are nearly unchecked, and the cold values can be much lower still, as Si₃N₄'s was at 100 K.", "at_300_k_w_per_m_k": 0.853, "along_x_y_and_z_at_300_k_w_per_m_k": [0.854, 0.822, 0.884], "by_temperature_w_per_m_k": {"100 K": 0.434, "150 K": 0.608, "200 K": 0.722, "250 K": 0.8, "300 K": 0.853, "400 K": 0.92, "500 K": 0.957, "600 K": 0.979}}, "dielectric_response": {"method": "Perturbation theory in r²SCAN+rVV10 by our DFT code, on a shifted 2×2×2 mesh, with the ions' part from the harmonic modes at Γ. One soft mode can dominate that part in a cell.", "known_error": "These weren't themselves checked against measurements. In 356 oxide cells both constants were a median 2% above those of a method in VASP, whose static constant erred by about 25% against measured oxides. That one was 1.6 to 1.8 times too high for five of nine films with much La or Zr, and only 0.4 to 0.6 of the four highest measured constants, those of Nb₂O₅, SrTa₂O₆, LaLuO₃ and a bismuth borate.", "electronic_dielectric_constant": 2.89, "static_dielectric_constant": 11.4, "mean_born_charges_e": {"Al": 2.48, "B": 1.83, "Ba": 2.64, "Ca": 2.31, "Mg": 1.89, "O": -1.9, "Y": 3.54}}, "run_times": ["r²SCAN+rVV10 relaxation, perturbation theory with a field and Allen–Feldman sums in our DFT code (97 atoms): 429 s on 16 vCPUs (AMD EPYC)."]}